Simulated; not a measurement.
{"formula": "Ca3Ni8Pd", "space_group": "R-3m", "property": "magnetic moments under pressure", "method": {"name": "r²SCAN, from cells of slightly less and more volume with the shape and atoms relaxed, at 0 K", "program": "dft", "known_error": "In our tests of r²SCAN on three strongly magnetic metals, the net moment's fall with pressure was within 12% of the measured one in two of them, but three times too small in YFe₂, and in 29 crystals whose d ln m/d ln V was 1 or more, another meta-GGA found no magnetic order in half, and typically differed by a factor of two in the rest."}, "notes": ["The remaining notes are on the crystal's structure and ground state.", "r²SCAN can give a metal moments that are too large, or that the real one lacks, and can choose the wrong order."], "caution": "The crystal's structure or ground state is in some doubt; see the notes after the results.", "values": {"log_moment_slope_with_log_volume": 1.25, "hydrostatic_bulk_modulus_GPa": 114}, "structure": {"cell": {"a": 4.956, "c": 24.833}, "sites": [["Ca", "3a", 0, 0, 0], ["Ca", "6c", 0, 0, 0.138], ["Ni", "6c", 0, 0, 0.3327], ["Ni", "18h", 0.1662, 0.8338, 0.256], ["Pd", "3b", 0, 0, 0.5]], "relaxed_in": "r²SCAN", "starting_structure": "a calculated one from the Open Quantum Materials Database"}, "ground_state": {"method": "r²SCAN", "program": "dft", "energy_above_hull_meV_per_atom": 0, "magnetic_order": "ferromagnetic", "kind_of_order_is_decided_in_this_method": false}, "notes_on_the_results": {"notes": ["With 2% less and more volume (steps of 0.02 in ln V), and the shape and atoms relaxed, in the same magnetic order, the pressure changes by +2.39 and −2.17 GPa, which is a bulk modulus of 114 GPa. Each 1% of volume changes a by 0.33% and c by 0.34%.", "The integral of the spin density's size, which is 0.42 μB per atom, changes by −2.55% when squeezed and by +2.46% when stretched, so d ln m/d ln V is 1.25. The net moment changes by −0.079 and +0.074 μB per formula unit.", "The remaining notes are on the crystal's structure and ground state.", "The magnetic order is undecided, since the lowest states are too close to rank with confidence."]}, "run_times": {"this_property": ["r²SCAN relaxation in a fixed cell, 5 runs (12 atoms, 500 k-points, spin-polarised): from 26 s (2 steps) to 38 s (4 steps) on 16 vCPUs (AMD EPYC), summing to 2.5 min."]}}